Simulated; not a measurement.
{"formula": "Te4O9", "space_group": "R-3", "property": "point defect", "of": {"defect": "Te vacancy", "site": ["Te", "18f", 0.0214, 0.2847, 0.5808]}, "method": {"name": "HSE06 supercell at one k-point, with the atoms held where r²SCAN+rVV10 left them after a search in PBEsol, and corrected for its size", "program": "VASP 6.6.1, with our DFT code for the band gap and the permittivities, and pydefect 0.10.1 for the correction", "known_error": "Seven anion vacancies' levels were 0.5 eV from measured ones on average."}, "notes": ["Charges from +4 to −4 were calculated, in a supercell of 104 atoms whose images lie 11.8 Å apart. There, at one mean-value k-point, away from Γ, VASP relaxed 31 defect structures with PBEsol, and then, with r²SCAN+rVV10, the best at each charge that the defect held. A relaxation stops, often at its first step in the second functional, once it is predicted to gain under 4 meV more in the first or 8 meV in the second, and that gain is counted. One that runs out of steps may have up to 50 meV left. The size correction (after Kumagai and Oba) uses a static permittivity of 7 to 22 by axis. Of two sites it is on the one that is lowest at a charge of 0, by 1.28 eV in PBEsol. Its other charges were started only there, and on another site its levels may differ.", "Only the nearest neighbours are listed, so longer bonds may be left out.", "The remaining notes are on the crystal's structure and ground state.", "The gap in r²SCAN+rVV10 is typically 20 to 30% too narrow, by our tests."], "caution": "Some of these results are doubtful; see the notes after them.", "structure": {"cell": {"a": 9.327, "c": 14.463}, "sites": [["Te", "6c", 0, 0, 0.1817], ["Te", "18f", 0.0214, 0.2847, 0.5808], ["O", "18f", 0.0187, 0.1736, 0.2593], ["O", "18f", 0.0303, 0.7713, 0.5461], ["O", "18f", 0.0328, 0.1795, 0.9004]], "relaxed_in": "r²SCAN+rVV10", "starting_structure": "a measured one from the Crystallography Open Database"}, "values": {"host_band_gap_eV": 3.57, "stable_charges": [3, 2, 1, 0, -2, -4], "further_charges_may_be_stable": true, "transition_levels": [{"charges": "+3/+2", "above_valence_band_eV": 0.32, "below_conduction_band_eV": 3.26}, {"charges": "+2/+1", "above_valence_band_eV": 1.09, "below_conduction_band_eV": 2.48}, {"charges": "+1/0", "above_valence_band_eV": 1.23, "below_conduction_band_eV": 2.34}, {"charges": "0/-2", "above_valence_band_eV": 2.04, "below_conduction_band_eV": 1.53}, {"charges": "-2/-4", "above_valence_band_eV": 2.21, "below_conduction_band_eV": 1.37}]}, "ground_state": {"method": "r²SCAN+rVV10", "program": "our DFT code", "energy_above_hull_meV_per_atom": 0, "magnetic_order": "none"}, "notes_on_the_results": {"notes": ["VASP then ran HSE06 on nine of the defect's structures and on the perfect cell, with the atoms held. Those are the states that were stable in r²SCAN or might become so, and the hybrid hasn't tested any other charge. The valence-band top is the perfect cell's highest level, moved by r²SCAN's step from its k-point to the true top, and the gap of 3.6 eV is HSE06's by our DFT code. These values leave out spin–orbit coupling, which hardly changes the ground state's gap.", "As the Fermi level rises through the gap, the defect's charge seems to go from +3 to +2, then +1, then 0, then −2, then −4. (+3/+2) lies 0.32 eV above the valence-band top and 3.26 eV below the conduction-band bottom. (+2/+1) lies 1.09 eV above the valence-band top and 2.48 eV below the conduction-band bottom. (+1/0) lies 1.23 eV above the valence-band top and 2.34 eV below the conduction-band bottom. (0/−2) lies 2.04 eV above the valence-band top and 1.53 eV below the conduction-band bottom. It takes more than one electron at once (negative U), and there the charge −1 lies 0.65 eV higher. (−2/−4) lies 2.21 eV above the valence-band top and 1.37 eV below the conduction-band bottom. It takes more than one electron at once (negative U), and there the charge −3 lies 0.29 eV higher.", "Counting from the valence-band top, the study from r²SCAN+rVV10's energies, in the same gap, has (+3/+2) at 0.49 eV; (+2/+1) at 1.12 eV; (+1/0) at 1.20 eV; (0/−2) at 1.88 eV; (−2/−4) at 2.19 eV.", "At a charge of 0, one O atom nearby moves 2.0 Å, and then has 1 O at 1.47 Å, while one other O atom moves 1.3 Å. At a charge of +1, with one unpaired electron and 84% of the atoms' spin on one O, one O atom nearby moves 2.0 Å, and then has 1 O at 1.47 Å, while one other O atom moves 1.3 Å. At a charge of −2, one Te atom nearby moves 1.3 Å, to lie between two empty sites, and then has 4 O at 1.95 to 2.20 Å. At a charge of +2, one O atom nearby moves 1.8 Å, and then has 1 O at 1.33 Å, while one other O atom moves 1.1 Å. At a charge of +3, with one unpaired electron and 87% of the atoms' spin on two O, one O atom nearby moves 1.8 Å, and then has 1 O at 1.27 Å, while one other O atom moves 1.0 Å.", "At a charge of +3, HSE06 leaves a force of 1.7 eV/Å, net of any in the perfect cell, on an atom, so that state might gain up to some tenths of an eV by relaxing.", "The study in r²SCAN has these doubts, which the hybrid hasn't tested. A separate search, for the crystal's doping limits or its neutral vacancies, which our DFT code relaxed from a learned potential's guesses, found this defect lower, with a formation energy at the valence-band top of 4.53 eV at a charge of 0 and 19.95 eV at −6, though perhaps on another site. So a stable charge or a level may be missing or wrong here.", "The charge +1 is stable by only 0.07 eV, which is within this method's error, so it may not be stable at all. In the study in r²SCAN, the last hole at a charge of +3 is bound hardly more deeply, if at all, than one that traps itself in the perfect crystal, which gains 0.37 eV with its self-interaction avoided. So it may belong or pass to the host, and that charge may not be stable. HSE06 often makes so wide a gap too narrow, by a few tenths of an eV or, in the widest, by over 2 eV, so levels may lie further from one edge or both than is given, and one just inside the true gap may be missed."]}, "run_times": {"this_property": ["Our DFT code, r²SCAN single point (26 atoms, 32 k-points): 16 s on 4 vCPUs (Intel Xeon).", "Our DFT code, r²SCAN single point (26 atoms, 5×5×5 k-mesh): 8 s on 16 vCPUs (Intel Xeon).", "Our DFT code, r²SCAN single point with band energies, 3 runs (26 atoms, 32 k-points): from 12 s (bands at 15 k-points) to 16 s (bands at 48 k-points) on 16 vCPUs (AMD EPYC), summing to 43 s.", "Our DFT code, r²SCAN single point with band energies (26 atoms, 50 k-points, bands at 4 k-points): 10 s on 4 vCPUs (AMD EPYC).", "Our DFT code, HSE06 single point with band energies (26 atoms, 32 k-points, bands at 1 k-point): 55 s on 16 vCPUs (AMD EPYC).", "Our DFT code, r²SCAN DFPT Γ-point phonons, permittivity and Born charges with their ground state (26 atoms, 50 k-points, 72-point k-mesh for the field's response in a reduced basis): 12 min on 16 vCPUs (AMD EPYC).", "pydefect, finite-size charge corrections, 43 runs: 2 to 4 s each on 4 vCPUs (Intel Xeon), summing to 92 s.", "Its runs, timed or not, include those on the perfect crystal, and the semilocal search for the defect's structures."]}}